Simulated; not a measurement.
{"formula": "Sr3Zn3Al", "space_group": "C2/m", "property": "surface energy and work function", "of": {"face": "(0 0 1)", "terminations": ["SrZn, with Sr at 2.26 Å beneath it as cut", "SrZn, with SrZn at 2.33 Å, SrZn at 4.65 Å and Sr at 6.91 Å beneath it as cut"]}, "method": {"name": "r²SCAN on a slab", "program": "dft", "known_error": "In our r²SCAN tests on four faces of Fe and Ni, work functions were 0.25 to 1.0 eV too low, and Fe's mean surface energy matched measurement; other magnets' are untested."}, "notes": ["The slab was started in the crystal's magnetic order, and no other was tried at the face.", "The surface stress is rough: in our test on one face of a metal, it went from 0.8 to 1.9 N/m with the mesh and the thickness.", "The cut breaks 14.9 Sr–Zn (3.45 to 3.48 Å), 11.2 Sr–Sr (4.06 to 4.07 Å) and 3.7 Zn–Zn (2.61 Å) bonds per nm², for the two new faces together.", "The slab's two sides differ, so its energy and stress are their means, and any pair of numbers is in the order of the terminations.", "The slab is bare and stoichiometric. A learned potential (PET-OMat) chose its cut and starting positions, from which r²SCAN relaxed it, with its middle held. A reconstruction may have been missed, and no other thickness was tried."], "caution": "The crystal's structure or ground state is in some doubt; see the notes after the results.", "values": {"mean_surface_energy_J_per_m2": 0.62, "work_function_eV": [2.74, 2.69], "mean_tensile_surface_stress_averaged_over_directions_N_per_m": 0.3, "outer_atoms_move_out_from_slab_middle_A": [{"Sr": 0.08, "Zn": -0.26}, {"Zn": -0.33, "Sr": 0.04}]}, "structure": {"cell": {"a": 11.499, "b": 4.674, "c": 15.745, "beta": 110.76}, "sites": [["Sr", "4i", 0.0384, 0, 0.3901], ["Sr", "4i", 0.104, 0, 0.9212], ["Sr", "4i", 0.2622, 0, 0.2352], ["Zn", "4i", 0.3597, 0, 0.4594], ["Zn", "4i", 0.4074, 0, 0.9204], ["Zn", "4i", 0.4327, 0, 0.7621], ["Al", "4i", 0.2519, 0, 0.6005]], "relaxed_in": "r²SCAN", "starting_structure": "a calculated one from the Alexandria database", "slab": {"atoms": 14, "thickness_A": 14.7, "surface_cell": {"a": 4.67, "b": 6.21, "gamma": 67.9}}}, "ground_state": {"method": "r²SCAN", "program": "dft", "energy_above_hull_meV_per_atom": 13, "magnetic_order": "ferromagnetic", "kind_of_order_is_decided_in_this_method": false}, "notes_on_the_results": {"notes": ["Another cut of this face gives 0.59 J/m², as the mean of its two sides.", "Another cut of this face gives 0.59 J/m².", "The remaining notes are on the crystal's structure and ground state.", "The magnetic order is undecided, since no order with opposed spins was tried. DFT often gives a metal weak moments that the real one lacks, so this one's may not be real."]}, "run_times": {"this_property": ["The learned potential PET-OMat, first guess at the structure, which DFT may not use (14 atoms): 9 s on 4 vCPUs (AMD EPYC).", "The learned potential PET-OMat, screening and relaxations of candidate slabs, 3 runs (at most 96 atoms): from 41 s (1 face) to 5.0 min (15 faces) on 16 vCPUs (Intel Xeon), summing to 6.5 min.", "r²SCAN relaxation in a fixed cell, 5 runs (spin-polarised, cell with vacuum): from 61 s (14 atoms, 64 k-points, 5 steps) to 5.9 min (70 atoms, 12 k-points, 6 steps) on 16 vCPUs, summing to 12 min.", "r²SCAN single point, 8 runs (spin-polarised): from 41 s (14 atoms, 144 k-points, cell with vacuum) to 8.7 min (14 atoms, 560 k-points) on 16 vCPUs, summing to 36 min.", "Together these used 15 vCPU-hours.", "These runs were for 5 cuts of its faces together."]}}